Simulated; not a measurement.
{"formula": "Ba2AlRuO6", "space_group": "Fm-3m", "property": "dielectric response", "method": {"name": "r²SCAN finite displacements for the vibrations and the Born charges, by forces and Berry phases, and HSE06 perturbation theory for the electronic permittivity, at 0 K, in its magnetic order and averaged over that order's domains", "program": "dft", "known_error": "In our tests of this method on magnetic insulators in which HSE06 gave a value, most of them with a U, the electronic permittivity was typically 5% from the measured one (12 crystals, whose mean errors reached 10%), and the static one typically 7% (15, many measured at room temperature, whose mean errors reached 21%), but no tested crystal had a moment on a 4d or 5d metal."}, "notes": ["Perturbation theory here doesn't take r²SCAN with spin, so the electronic permittivity is HSE06's, on the same structure.", "The indices and the reflectance, at normal incidence, hold well below the gap and above the vibrations, and the polarisability is by Clausius and Mossotti's relation.", "Tensors have x along a and y in the plane of a and b, and a Born tensor is that of the atom at its site's listed position, with a row for each direction of the field.", "The listed frequencies are harmonic, at Γ and transverse, with each degenerate set given once. Stability away from Γ wasn't calculated.", "The remaining notes are on the crystal's structure and ground state.", "r²SCAN can choose the wrong magnetic order, or give one to a crystal that really has none."], "caution": "Some of these results are doubtful; see the notes after them.", "values": {"static_permittivity": 28.3, "electronic_permittivity": 5.45, "ionic_permittivity": 22.8, "refractive_index": 2.33, "principal_refractive_indices": [2.335, 2.335, 2.335], "birefringence": 0.0, "reflectance_below_the_gap": 0.16, "electronic_polarisability_Å3_per_formula_unit": 17.5, "static_permittivity_tensor": [[28.3, 0, 0], [0, 28.3, 0], [0, 0, 28.3]], "electronic_permittivity_tensor": [[5.45, 0, 0], [0, 5.45, 0], [0, 0, 5.45]], "born_charges_e": [{"site": "Ba", "mean": 2.78}, {"site": "Al", "mean": 5.12}, {"site": "Ru", "mean": 5.32}, {"site": "O", "mean": -2.67, "tensor": [[-4.16, 0, 0], [0, -1.92, 0], [0, 0, -1.92]]}], "infrared_active_frequencies_cm-1": [179, 272, 375, 538], "permittivity_that_each_adds": [2.81, 18.6, 0.6, 0.78], "other_optical_frequencies_cm-1": [142, 211, 326, 415, 438, 723], "highest_polar_longitudinal_frequency_cm-1": 675}, "structure": {"cell": {"a": 7.894}, "sites": [["Ba", "8c", 0.25, 0.25, 0.25], ["Al", "4a", 0, 0, 0], ["Ru", "4b", 0.5, 0.5, 0.5], ["O", "24e", 0.2485, 0, 0]], "relaxed_in": "r²SCAN", "starting_structure": "a calculated one from the Alexandria database"}, "ground_state": {"method": "r²SCAN", "program": "dft", "energy_above_hull_meV_per_atom": 28, "magnetic_order": "antiferromagnetic"}, "notes_on_the_results": {"notes": ["Of the 22.8 that the ions add to the mean permittivity, 18.6 comes from the vibration at 272 cm⁻¹ (kinetic energy 63% Al and 34% O) and 2.81 from that at 179 cm⁻¹ (44% Ba, 32% Ru and 20% O). The polar vibrations' mean frequency, weighted by what each adds and taken over inverse squares, is 257 cm⁻¹.", "The lowest optical vibration's kinetic energy is 100% Ba, and the highest one's 100% O.", "Where the gap without exact exchange is narrow or closed, as it is here, HSE06's electronic permittivity can be far off.", "Whether it has a gap depends on its magnetic state, since it is a metal in at least one other that was tried.", "The structure's symmetry forbids piezoelectricity.", "For comparison, the crystal was relaxed again and calculated wholly in PBEsol, with a U of 3.5 eV on Ru. Its volume there is 1.7% smaller. Its gap on the k-mesh is then 0.70 eV. That gives a mean electronic permittivity of 7.24 and a static one of 26.2, with the lowest vibration at 137 cm⁻¹. That relaxation, and any run in PBEsol with phonons or Berry phases, count in this record's times, but not in its values.", "The remaining notes are on the crystal's structure and ground state.", "The crystal lies 28 meV per atom above another structure of this formula, one from our own calculations in space group P-3m1.", "Without a U, the gap in r²SCAN of a compound with moments on an open d shell can be several times too narrow.", "The ground state leaves out spin–orbit coupling, which is strong on Ru, and can change or remove the moments, and with them the order and any gap."]}, "run_times": {"this_property": ["r²SCAN finite-difference Γ-point phonons with their ground state (20 atoms, 96 k-points, spin-polarised): 2.3 min on 16 vCPUs (Intel Xeon).", "r²SCAN single point with Berry-phase polarisation, 13 runs (20 atoms, 245 k-points, spin-polarised): 9 to 52 s each on 16 vCPUs, summing to 4.2 min.", "HSE06 single point (20 atoms, 36 k-points, spin-polarised): 13 s on 16 vCPUs (AMD EPYC).", "HSE06 DFPT permittivity and Born charges with their ground state (20 atoms, 36 k-points, further k-points of its own for the field's response, spin-polarised): 4.0 min on 32 vCPUs (Intel Xeon).", "PBEsol+U single point, 3 runs (20 atoms, spin-polarised): from 8 s (36 k-points) to 25 s (256 k-points) on 4 vCPUs (AMD EPYC), summing to 52 s.", "PBEsol+U relaxation (20 atoms, 72 k-points, spin-polarised, 5 steps): 7 s on 16 vCPUs (AMD EPYC).", "PBEsol+U single point with band energies, 2 runs (20 atoms, 150 k-points, spin-polarised): 12 s (bands at 19 k-points) and 17 s (bands at 80 k-points) on 16 vCPUs (AMD EPYC).", "PBEsol+U single point with band energies (20 atoms, 150 k-points, bands at 6 k-points, spin-polarised): 19 s on 4 vCPUs (AMD EPYC).", "PBEsol+U DFPT Γ-point phonons, permittivity and Born charges with their ground state (20 atoms, 96 k-points, further k-points of its own for the field's response, spin-polarised): 51 s on 16 vCPUs (AMD EPYC).", "Together these used 4.4 vCPU-hours."]}}